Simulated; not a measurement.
{"formula": "AuSc5Se4", "space_group": "I4/m", "property": "band gap", "method": {"name": "HSE06, without phonons or spin–orbit coupling, but for the values that name the coupling", "program": "dft", "known_error": "In our tests HSE06 closed several narrow gaps, of up to 0.3 eV, and an optical one of 0.75 eV. A zero can also be false where the real crystal has a lower symmetry."}, "notes": ["The calculation keeps the crystal's symmetry, so it could miss a gap that needs orbitals or charges to order, or atoms to pair."], "values": {"band_gap_eV": 0.0, "band_gap_with_spin_orbit_eV": 0.0}, "structure": {"cell": {"a": 8.67, "c": 5.519}, "sites": [["Au", "2a", 0, 0, 0], ["Sc", "2b", 0, 0, 0.5], ["Sc", "8h", 0.099, 0.2953, 0], ["Se", "8h", 0.1971, 0.5968, 0]], "relaxed_in": "r²SCAN", "starting_structure": "a calculated one from the Alexandria database"}, "ground_state": {"method": "r²SCAN", "program": "dft", "energy_above_hull_meV_per_atom": 22, "band_gap_eV": 0.0, "band_gap_with_spin_orbit_eV": 0.0, "magnetic_order": "none"}, "notes_on_the_results": {"notes": ["When HSE06 is made self-consistent with spin–orbit coupling, there is still no gap."]}, "run_times": {"this_property": ["HSE06 single point with band energies (10 atoms, 81 k-points, bands at 8 k-points): 27 s on 16 vCPUs (AMD EPYC).", "r²SCAN+SOC single point with band energies (10 atoms, 160 k-points, with a search for the band edges over many further k-points): 26 s on 16 vCPUs (AMD EPYC).", "HSE06+SOC single point with band energies (10 atoms, 81 k-points, bands at 1 k-point): 2.2 min on 32 vCPUs (AMD EPYC).", "Together these used 83 vCPU-minutes."]}}